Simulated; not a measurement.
{"formula": "Bi2ZnCrO6", "space_group": "P1", "property": "relaxed structure and formation energy", "method": {"name": "r²SCAN+U (U = 1 eV on Cr)", "program": "dft", "known_error": "On oxides and halides with a U in our tests, it missed measured formation enthalpies by 0.03 eV per atom and volumes by 1% on average. Its competing phases and elements may have used any of our builds. Put on one zero, their energies agreed within 0.13 meV per atom in nine of ten, but about one magnetic run in fifty ended in another state."}, "notes": ["A learned potential took the relaxation's first steps, and DFT finished it. No distortion of lower symmetry was looked for, except any that an order of spins or orbitals brings, so the crystal may be unstable against one.", "The values with spin–orbit coupling rest on a further run, with no atom moved and the spins started along c. All the others leave it out. In our tests on four compounds of Pb, formation energies lay 0.12 eV per atom below measured enthalpies on average without the coupling, and 0.03 below with it.", "The hull is built from a list of measured and predicted phases of these elements, in the same method. Most of those were relaxed by a learned potential and then loosely by DFT, which in a few left the potential's cell as it was.", "The energies of the metals with a U, and of O₂, F₂ and Cl₂, each have a shift that is fitted to measured formation enthalpies.", "A label such as Bi1 counts that element's sites, in the structure's order.", "The formation energy is relative to rhombohedral Bi, hcp Zn, Cr's fitted energy and O₂'s fitted energy.", "Our list of phases has no other structure of this formula, so none was compared.", "r²SCAN+U can choose the wrong magnetic order, or give one to a crystal that really has none.", "With a U, an order of the d orbitals can distort a crystal far more than it really does."], "caution": "Some of these results are doubtful; see the notes after them.", "structure": {"cell": {"a": 5.391, "b": 5.468, "c": 5.691, "alpha": 117.17, "beta": 117.55, "gamma": 90.11}, "sites": [["Bi", "1a", 0, 0, 0], ["Bi", "1a", 0.4728, 0.501, 0.971], ["Zn", "1a", 0.723, 0.1921, 0.4595], ["Cr", "1a", 0.1701, 0.6426, 0.3863], ["O", "1a", 0.3279, 0.8287, 0.7936], ["O", "1a", 0.3781, 0.3447, 0.389], ["O", "1a", 0.4111, 0.8259, 0.3299], ["O", "1a", 0.8534, 0.3712, 0.2764], ["O", "1a", 0.8893, 0.8638, 0.2877], ["O", "1a", 0.9951, 0.3651, 0.8997]], "relaxed_in": "r²SCAN+U (U = 1 eV on Cr)", "before_relaxation": {"source": "a calculated one from the Alexandria database", "space_group": "R3", "cell": {"a": 5.611, "c": 14.215}, "sites": [["Bi", "3a", 0, 0, 0], ["Bi", "3a", 0, 0, 0.4911], ["Zn", "3a", 0, 0, 0.2215], ["Cr", "3a", 0, 0, 0.7078], ["O", "9b", 0.081, 0.7417, 0.7775], ["O", "9b", 0.0833, 0.3652, 0.2825]]}}, "values": {"formation_energy_eV_per_atom": -1.616, "energy_above_hull_meV_per_atom": 86, "band_gap_eV": 0.61, "gap_is_direct": false, "least_direct_gap_eV": 0.89, "density_g_per_cm3": 8.23, "volume_Å3_per_atom": 12.74, "magnetic_order": "ferromagnetic", "kind_of_order_is_decided_in_this_method": true, "net_moment_μB_per_formula_unit": 2.0, "formation_energy_with_spin_orbit_eV_per_atom": -1.525, "band_gap_with_spin_orbit_eV": 0.58, "dimensions_of_bonding": 3, "is_polar": true, "nearest_neighbours_Å": {"Cr–O": 1.77, "Zn–O": 1.94, "Bi–O": 2.15}, "neighbours": {"Bi1": "6 O at 2.15 to 2.67 Å", "Bi2": "6 O (5 at 2.18 to 2.47 and 1 at 2.80 Å) [2 more O at 3.07 to 3.10 Å]", "Zn": "5 O at 1.94 to 2.21 Å [ZnO₅ square pyramid]", "Cr": "6 O at 1.77 to 2.15 Å [CrO₆ octahedron, uneven bonds, angles 79 to 104°]", "O1": "1 Cr at 1.77 Å and 2 Bi at 2.40 and 2.51 Å", "O2 and O3": "1 Cr at 1.86 to 1.98 Å, 1 Zn at 1.98 to 2.21 Å and 2 Bi (1 at 2.15 to 2.18 and 1 at 2.67 to 2.80 Å)", "O4 and O5": "1 Cr at 1.91 to 1.98 Å, 1 Zn at 2.04 to 2.05 Å and 2 Bi at 2.28 to 2.37 Å", "O6": "1 Zn at 1.94 Å, 1 Cr at 2.15 Å and 2 Bi at 2.31 and 2.47 Å"}, "shortest_distances_of_other_pairs_Å": {"Bi–Cr": 3.02, "Bi–Zn": 3.28, "Zn–Cr": 3.73, "Bi–Bi": 3.74}, "lowest_mixture_of_other_formulas": [{"formula": "Bi8CrO15", "space_group": "P2_1/m", "share_of_atoms": 0.48, "formation_energy_eV_per_atom": -1.472}, {"formula": "ZnCr2O4", "space_group": "Fd-3m", "share_of_atoms": 0.233, "formation_energy_eV_per_atom": -2.261, "structure_is_from": "the Materials Project"}, {"formula": "Bi6Cr2O15", "space_group": "Ccc2", "share_of_atoms": 0.153, "formation_energy_eV_per_atom": -1.566, "structure_is_from": "the Materials Project"}, {"formula": "ZnO", "space_group": "P6_3mc", "share_of_atoms": 0.133, "formation_energy_eV_per_atom": -1.71, "structure_is_from": "the Materials Project"}], "energy_above_that_mixture_meV_per_atom": 86}, "notes_on_the_results": {"notes": ["The crystal's relaxation began in space group R3 with 10 atoms in the primitive cell, and didn't keep that symmetry.", "Through its 6 O, Bi1 shares a face with 1 Cr, edges with 1 Bi, 2 Zn and 1 Cr, and corners with 4 Bi (Bi–O–Bi 107 to 116°), 1 Zn and 1 Cr. Through its 6 O, Bi2 shares edges with 1 Bi, 1 Zn and 3 Cr, and corners with 4 Bi (Bi–O–Bi 107 to 116°) and 3 Zn. Through its 5 O, Zn shares edges with 3 Bi, and corners with 4 Bi and 5 Cr. Through its 6 O, Cr shares a face with 1 Bi, edges with 4 Bi, and corners with 1 Bi and 5 Zn.", "Occupations of the d shells' natural orbitals, out of 1 for each spin, with U = 1 eV on Cr: Cr, majority 0.98 × 2, 0.42, 0.40, 0.34 and minority 0.32, 0.30, 0.22, 0.15, 0.13.", "The electrons with a U may settle in several states, and this is the lowest that a search found in this cell. The orbitals with a U have less symmetry than the starting structure, and the atoms were free to follow.", "The band gap is indirect, from a point near k = (0.43, 0.43, −0.57) to Γ. Both edges of the gap belong to the majority spin. The least direct gap within one spin lies at the zone-boundary point k = (0.5, 0.5, −0.5). Here k is in the reciprocal axes of the conventional cell.", "Spin–orbit coupling changes the gap by at most a third, and on average narrows the direct gaps by under a third of the least one, so the bands are taken not to be inverted by it.", "In our tests on oxides of tetravalent or pentavalent Cr, so narrow a gap in r²SCAN with a U was typically a quarter of HSE06's. So it may be several times too narrow, though the only one that we could set against measurement was too wide."]}, "run_times": {"relaxation_and_ground_state": ["The learned potential PET-OMat, first guess at the structure, which DFT may not use (10 atoms): 16 s on 4 vCPUs (AMD EPYC).", "r²SCAN+U single point, 17 runs: from 12 s (10 atoms, 4×4×4 k-mesh, spin-polarised) to 33 s (10 atoms, 80 k-points, spin-polarised) on 4 vCPUs (AMD EPYC), summing to 5.8 min.", "r²SCAN+U single point, 33 runs (spin-polarised): from 11 s (20 atoms, 108 k-points, light settings) to 2.2 min (20 atoms, 392 k-points) on 16 vCPUs (AMD EPYC), summing to 13 min.", "r²SCAN+U search for the lowest filling of the orbitals, 3 runs (spin-polarised, light settings): from 18 s to 57 s (both of those: 10 atoms, 3×3×3 k-mesh) on 4 vCPUs (AMD EPYC), summing to 1.7 min.", "r²SCAN+U relaxation, 11 runs (spin-polarised): from 17 s (10 atoms, 7×7×7 k-mesh, 6 steps) to 2.7 min (40 atoms, 128 k-points, 5 steps) on 16 vCPUs (AMD EPYC), summing to 9.5 min.", "r²SCAN+U single point, 3 runs (20 atoms, 108 k-points, spin-polarised, light settings): 24 to 40 s each on 16 vCPUs (AMD EPYC), summing to 98 s.", "r²SCAN+U single point with band energies, 4 runs (10 atoms, spin-polarised): from 14 s (5×5×5 k-mesh, bands at 19 k-points) to 43 s (7×7×7 k-mesh, bands at 486 k-points) on 16 vCPUs (AMD EPYC), summing to 1.7 min.", "r²SCAN+U+SOC single point with band energies, 2 runs (10 atoms, 5×5×5 k-mesh): 34 s (with a search for the band edges over many further k-points) and 35 s (bands at 19 k-points) on 16 vCPUs (AMD EPYC).", "Together these used 7.8 vCPU-hours."]}}